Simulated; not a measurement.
{"formula": "HgMo(SO4)2", "space_group": "R-3", "property": "band gap", "method": {"name": "HSE06, without phonons or spin–orbit coupling", "program": "dft", "known_error": "In our one test on a magnet of a 4d or 5d metal HSE06's gap was about 2 eV wider than the measured one, and in 44 magnetic insulators of 3d metals it missed by 0.7 eV on average."}, "notes": ["Whether the gap is direct is judged in the zone of the magnetic cell, which is twice as large as the crystal's primitive cell and folds its bands.", "Spin–orbit coupling, which is left out, may change this gap.", "An atomic sphere holds only a third to three quarters of a 4d or 5d ion's spin.", "The remaining notes are on the crystal's structure and ground state.", "The gap in r²SCAN+U may be too narrow, but a U on Mo or W can also open a gap in a crystal that is really a metal.", "r²SCAN+U can choose the wrong magnetic order, or give one to a crystal that really has none."], "caution": "Some of these results are doubtful; see the notes after them.", "structure": {"cell": {"a": 4.857, "c": 23.957}, "sites": [["Hg", "3a", 0, 0, 0], ["Mo", "3b", 0, 0, 0.5], ["S", "6c", 0, 0, 0.2413], ["O", "6c", 0, 0, 0.3022], ["O", "18f", 0.0158, 0.2956, 0.2201]], "relaxed_in": "r²SCAN+U (U = 2.7 eV on Mo)", "starting_structure": "a calculated one from the Alexandria database"}, "values": {"band_gap_eV": 1.23, "gap_type": "indirect, but nearly direct", "least_direct_gap_eV": 1.25, "band_gap_with_spin_orbit_eV": null, "sizes_of_the_largest_moments_within_atomic_spheres_μB": {"Mo": 1.79, "Hg": 0.44}}, "ground_state": {"method": "r²SCAN+U", "program": "dft", "energy_above_hull_meV_per_atom": 25, "band_gap_eV": 0.53, "band_gap_with_spin_orbit_eV": 0.53, "magnetic_order": "antiferromagnetic"}, "notes_on_the_results": {"notes": ["HSE06 can hold up moments and open a false gap in a compound of a 4d or 5d metal that is really a metal, as many ruthenates and molybdates are.", "HSE06 with spin–orbit coupling isn't set up here for magnets. The change that the coupling makes in r²SCAN+U would leave a gap of 1.23 eV, but what it does to this partly filled shell there needn't hold in HSE06.", "The remaining notes are on the crystal's structure and ground state.", "In its magnetic order, a distortion strains the crystal by up to 0.5% and shifts atoms by up to 0.04 Å, which is averaged out in the structure that is given."]}, "run_times": {"this_property": ["HSE06 single point with band energies (24 atoms, 30 k-points, bands at 9 k-points, spin-polarised): 2.0 min on 16 vCPUs (Intel Xeon)."]}}